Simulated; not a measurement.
{"what": "Modifying a surface, as before an etch: added Br, on bare Ru(10-10)", "coverage": "4 Br atoms in the cell, which is 4.4 per nm², or 1/2 for each (1×1) cell of the unreconstructed face", "series": "The coverage changes, through 1, 2, 4, 6, 8, 12 and 16 in the cell.", "method": "Plane-wave PAW DFT in our DFT code, with a smooth cutoff centred on 570 eV, a shifted 3×4 mesh, a dipole correction, and Gaussian smearing of 0.2 eV, extrapolated to zero. Slabs and gases were relaxed in r²SCAN+rVV10. RPBE and rev-vdW-DF2 are single points on the r²SCAN+rVV10 structures and lattice, and of those only rev-vdW-DF2 has dispersion. The cell keeps the untreated lattice, so a modified layer can be strained. Energies have no zero-point, thermal or spin–orbit terms, and none is a barrier. Each slab's energy had a search for lower electronic states, spin-polarised ones included. Each gas is the lowest of a few shapes, in each functional's own lowest spin, which needn't be the measured ground state.", "starting_surface": "Ru₆₄, over 91.7 Å². The slab was cut from the bulk crystal, with 8 atomic layers. The lowest 2 are held at the bulk's places.", "search": "Basin hopping with short anneals, on the learned potentials PET-MAD-XS and PET-MAD-S (1.6), which have no spin, tried 8,081 structures, with the added atoms on the surface, in its bonds and beneath it. The lowest structures with other added elements were also tried here, first on a learned potential. The structure shown was missed by this coverage's own search, and made from the lowest with another element in the added one's place. The surface's own atoms could move, but none was added or lost. A structure didn't count if a molecule had come off, if two like added atoms had bonded, if one lay among the held atoms, or if it stood over 6 Å above the starting top. DFT calculated 17 of them and relaxed 7, with PET-MAD-S choosing the optimiser's steps. The lowest in this cell needn't be the real surface's form, nor one that it can reach.", "known_errors": "This kind's check against measurements passed for structures, and missed for energies and levels. In r²SCAN+rVV10, 25 bond lengths of adatoms on metals, Si and Ge were off by a mean 1.3% (0.03 Å), and the commonest site was right in all 30 layers, though for I on Ni(100) the lowest structure was a rebuilt one, and not the measured overlayer. It overbound H, O, Cl and I on metals by a mean 12% of the bond to the free atom (0.41 eV in 14 cases, against a mark of 8%), and by 28% in the four with a halogen. On those 14, rev-vdW-DF2 erred by 12% and RPBE by 5%. They take the lowest calculated coverage, which can be below the measured one. In r²SCAN+rVV10, eight changes of a work function, ionisation energy or electron affinity were off by a mean 38% (0.51 eV, against a mark of 25%), and 11 of 12 measured signs were right. The largest error was 87% (2.6 eV), for O on diamond, where the search found a rebuilt layer that the real surface needn't have. Against nine measured enthalpies of reactions among main-group gases, the bare electronic energies were off by a mean 2% (0.16 eV) in r²SCAN+rVV10, 8% in RPBE, 5% in rev-vdW-DF2 and 2% in HSE06. Against four of tungsten's fluorides, which also lack spin–orbit coupling, r²SCAN+rVV10 overbound by a mean 7% (0.9 eV). Removal energies haven't been checked against measurements, and aren't etch rates. They can jump by several eV between coverages, with how well the hole heals. Of about 1,600 whose remaining atoms another calculation also reached, a fifth were over 10% lower with the rest in its lowest known form. RPBE's removal energies can be far below the others'. In one test each on Si, TiN and HfO₂, relaxing the slabs in RPBE at its own volume raised them by 1, 5 and 19% (up to 0.65 eV), which closed under a fifth of that difference. A second search, twice as hard and from another seed, ended over 0.05 eV a cell above or below the first in 3 of 78 plain overlayers, and in 33 of 76 rebuilt layers. Those 33 differed by a median 3% of the mean reaction energy (0.04 eV), and four by over 10%. On the same structures and one k-point, VASP differed from our DFT code by a mean 0.7% in both 173 reaction energies (0.01 eV) and 100 removal energies (0.03 eV).", "doubts": ["Some of these results are doubtful; see the notes after them."], "lowest_structure_in_r²SCAN+rVV10": "The added atoms lie on the surface, and break none of its back bonds.", "reaction_energies_eV (negative is downhill)": [{"reaction": "1/2 Br₂(g) → Br(surface)", "mean_from_the_starting_surface": {"r²SCAN+rVV10": -2.75, "RPBE": -2.06, "rev-vdW-DF2": -2.54}, "methods_on_its_sign": "they agree", "mean_from_2_to_4_in_the_cell": {"r²SCAN+rVV10": -2.78, "RPBE": -2.07, "rev-vdW-DF2": -2.56}}, {"reaction": "Br(g) → Br(surface)", "mean_from_the_starting_surface": {"r²SCAN+rVV10": -3.92, "RPBE": -3.18, "rev-vdW-DF2": -3.78}, "methods_on_its_sign": "they agree"}, {"reaction": "HBr(g) → Br(surface) + 1/2 H₂(g)", "mean_from_the_starting_surface": {"r²SCAN+rVV10": -2.23, "RPBE": -1.59, "rev-vdW-DF2": -2.1}, "methods_on_its_sign": "they agree"}], "taking_off_an_atom": {"about": "The energy to take one atom of the surface into the gas, alone or with ligands from within 5 Å. PET-MAD-S ranked up to 12 unlike atoms that have enough within that reach, mostly with only their own and the nearest others, and DFT relaxed what the easiest of those left behind. That had no further search, so each value is an upper bound on its reaction's energy in this cell. A lone atom was taken from a modified site. Bonds and moves are net changes, since a like atom can drop into the hole. Only these products were tried.", "from_this_surface": [{"leaves_as": "Ru(g)", "its_unpaired_electrons_in_r²SCAN+rVV10": 4, "energy_eV": {"r²SCAN+rVV10": 7.95, "RPBE": 7.1, "rev-vdW-DF2": 8.36}, "methods_on_the_sign": "they agree", "bonds_cut": {"Ru–Ru": 8, "Ru–Br": 1}, "net_bonds_gained_by_the_rest": {"Ru–Br": 1}, "atoms_tried": 1, "largest_move_of_the_rest_Å": 1.1, "doubts": ["Some of these results are doubtful; see the notes after them."], "notes_on_the_results": {"doubts": ["It's magnetic in r²SCAN+rVV10 (11.8 μB over all atoms) but hardly or not at all in RPBE, so that may be r²SCAN's known excess of magnetism.", "In r²SCAN+rVV10 the program warned of: unconfirmed state.", "In RPBE the program warned of: unconfirmed state.", "In rev-vdW-DF2 the program warned of: unconfirmed state."]}}, {"leaves_as": "RuBr₃(g)", "its_unpaired_electrons_in_r²SCAN+rVV10": 3, "energy_eV": {"r²SCAN+rVV10": 9.73, "RPBE": 7.35, "rev-vdW-DF2": 9.57}, "methods_on_the_sign": "they agree", "bonds_cut": {"Ru–Ru": 8, "Ru–Br": 5}, "its_ligands": "It had 1 of its 3 ligands, and took 2 from other atoms.", "atoms_tried": 2, "largest_move_of_the_rest_Å": 0.09, "doubts": ["Some of these results are doubtful; see the notes after them."], "notes_on_the_results": {"doubts": ["It's magnetic in r²SCAN+rVV10 (13.1 μB over all atoms) but hardly or not at all in RPBE, so that may be r²SCAN's known excess of magnetism.", "In r²SCAN+rVV10 the program warned of: unconfirmed state.", "In RPBE the program warned of: unconfirmed state.", "In rev-vdW-DF2 the program warned of: unconfirmed state."]}}, {"leaves_as": "RuBr₄(g)", "its_unpaired_electrons_in_r²SCAN+rVV10": 4, "energy_eV": {"r²SCAN+rVV10": 11.75, "RPBE": 8.55, "rev-vdW-DF2": 11.0}, "methods_on_the_sign": "they agree", "bonds_cut": {"Ru–Ru": 10, "Ru–Br": 8}, "its_ligands": "It had none of its 4 ligands, and took 4 from other atoms.", "atoms_tried": 1, "largest_move_of_the_rest_Å": 0.08, "doubts": ["Some of these results are doubtful; see the notes after them."], "with_the_rest_in_its_lowest_known_form": {"about": "Another calculation reached a lower structure of the remaining atoms, by taking Ru off the starting surface. Getting there from this one may take several hops, which weren't calculated, or only another order of the spins.", "energy_eV": {"r²SCAN+rVV10": 11.19, "RPBE": 8.21, "rev-vdW-DF2": 10.53}, "doubts": ["Some of these results are doubtful; see the notes after them."], "notes_on_the_results": {"doubts": ["It's magnetic in r²SCAN+rVV10 (13.0 μB over all atoms) but hardly or not at all in RPBE, so that may be r²SCAN's known excess of magnetism.", "In r²SCAN+rVV10 the program warned of: unconfirmed state.", "In RPBE the program warned of: unconfirmed state.", "In rev-vdW-DF2 the program warned of: unconfirmed state."]}}, "notes_on_the_results": {"doubts": ["It's magnetic in r²SCAN+rVV10 (12.8 μB over all atoms) but hardly or not at all in RPBE, so that may be r²SCAN's known excess of magnetism."]}}], "from_the_starting_surface": [{"leaves_as": "Ru(g)", "its_unpaired_electrons_in_r²SCAN+rVV10": 4, "energy_eV": {"r²SCAN+rVV10": 7.91, "RPBE": 6.92, "rev-vdW-DF2": 8.22}, "methods_on_the_sign": "they agree", "bonds_cut": {"Ru–Ru": 8}, "atoms_tried": 3, "largest_move_of_the_rest_Å": 0.07, "doubts": ["Some of these results are doubtful; see the notes after them."], "notes_on_the_results": {"doubts": ["It's magnetic in r²SCAN+rVV10 (13.0 μB over all atoms) but hardly or not at all in RPBE, so that may be r²SCAN's known excess of magnetism.", "In r²SCAN+rVV10 the program warned of: unconfirmed state.", "In RPBE the program warned of: unconfirmed state.", "In rev-vdW-DF2 the program warned of: unconfirmed state."]}}]}, "the_modified_layer": {"about": "All in r²SCAN+rVV10, as means over each group. For the surface's own atoms, two numbers are the values before and after the modification. Bonds are judged by distance. A back bond joins two of the starting surface's atoms, other than H and terminal groups, and counts as broken once it's 25% longer or another atom has gone into it. ICOHP (more negative for a stronger covalent bond, and not a bond energy) and the bond order ICOBI come from our DFT code's own, still provisional projection, and compare only between bonds of the same elements. Bader's charges are left out where their basins are in doubt. Löwdin's depend on the projection, and show only trends.", "added_atoms": [{"atoms": "4 Br, bonded to 2 Ru", "height_over_those_Å": 2.14, "Bader_charge_e": -0.36, "Löwdin_charge_e": -0.2, "Br–Ru": {"length_Å": 2.516, "ICOHP_eV": -2.35, "ICOBI": 0.39}}], "lowest_and_highest_added_atom_over_the_starting_top_Å": [2.17, 2.17], "mean_distance_to_the_nearest_like_added_atom_Å": {"Br": 4.25}, "the_surface's_atoms": [{"atoms": "8 Ru, bonded to 1 Br of the added atoms", "rise_Å": 0.04, "Bader_charge_e": [-0.04, 0.09], "change_of_Löwdin_charge_e": 0.07, "size_of_the_Hirshfeld_moment_μB": [0.75, 0.46], "back_bonds_an_atom": {"before": 8.0, "kept": 8.0}, "kept_back_bonds": {"to": "Ru", "length_Å": [2.627, 2.643], "ICOHP_eV": [-1.64, -1.56], "ICOBI": [0.386, 0.362]}}], "broken_back_bonds_in_the_cell": 0, "the_cell's_net_and_summed_absolute_moments_μB": {"before": [-0.0, 13.8], "after": [-0.0, 11.4], "note": "7.0 of that last sum lies on the held atoms at the slab's back, and not in the modified layer."}}, "levels_eV": {"work_function_before_and_after": {"r²SCAN+rVV10": [4.86, 5.21], "RPBE": [4.57, 4.94], "rev-vdW-DF2": [5.01, 5.22]}, "its_change": {"r²SCAN+rVV10": 0.35, "RPBE": 0.38, "rev-vdW-DF2": 0.21}}, "other_structures": {"others_that_r²SCAN+rVV10_relaxed_to_within_0.01_to_0.2_eV_a_cell": 5, "some_with_other_sites_or_bonds (which needn't be the next lowest)": [{"r²SCAN+rVV10_energy_above_this_one_eV_a_cell": 2.02, "added_atoms": "3 Br bonded to 2 Ru; 1 Br bonded to 3 Ru. Broken bonds of the surface's own: 4."}]}, "structure": {"about": "Relaxed in r²SCAN+rVV10, in Cartesian Å, and without its 32 deepest atoms.", "cell": [[10.788, 0.0, 0.0], [0.0, 8.504, 0.0], [0.0, 0.0, 27.0]], "added": ["Br 6.74 7.44 11.81", "Br 1.35 3.19 11.81", "Br 1.35 7.44 11.81", "Br 6.74 3.19 11.81"], "others": ["Ru 0.02 7.44 9.68", "Ru 8.07 7.44 9.67", "Ru 5.41 3.19 9.67", "Ru 2.68 3.19 9.67", "Ru 5.41 7.44 9.67", "Ru 2.68 7.44 9.67", "Ru 0.02 3.19 9.67", "Ru 8.07 3.19 9.67", "Ru 9.44 1.06 8.94", "Ru 4.05 1.06 8.94", "Ru 9.44 5.32 8.94", "Ru 4.05 5.31 8.94", "Ru 6.74 5.31 8.92", "Ru 1.35 5.31 8.92", "Ru 1.35 1.06 8.92", "Ru 6.74 1.06 8.92", "Ru 6.74 3.19 7.44", "Ru 1.35 3.19 7.44", "Ru 6.74 7.44 7.44", "Ru 1.35 7.44 7.44", "Ru 9.44 3.19 7.41", "Ru 4.05 7.44 7.41", "Ru 4.05 3.19 7.41", "Ru 9.44 7.44 7.41", "Ru 5.39 1.06 6.65", "Ru 5.39 5.31 6.65", "Ru 8.09 1.06 6.65", "Ru 8.09 5.31 6.65", "Ru 10.79 5.31 6.65", "Ru 10.79 1.06 6.65", "Ru 2.70 1.06 6.65", "Ru 2.70 5.31 6.65"]}, "notes_on_the_results": {"doubts": ["It's magnetic in r²SCAN+rVV10 (11.4 μB over all atoms) but hardly or not at all in RPBE, so that may be r²SCAN's known excess of magnetism.", "Of the starting surface: It's magnetic in r²SCAN+rVV10 (13.8 μB over all atoms) but hardly or not at all in RPBE, so that may be r²SCAN's known excess of magnetism."]}, "run_times": ["r²SCAN+rVV10 relaxation of the starting surface in our DFT code, with other functionals' single points (64 atoms): 5,924 s on 16 vCPUs (AMD EPYC).", "r²SCAN+rVV10 relaxations of a gas in our DFT code, with other functionals' single points, 7 runs (1 to 5 atoms): 29 to 2,748 s each on 8 vCPUs (AMD EPYC).", "relaxations with the treatment undone, on the learned potential PET-MAD-S (1.6): 27 s on 32 vCPUs (AMD EPYC 9755).", "r²SCAN+rVV10 relaxations of the surfaces that products leave behind, in our DFT code, with other functionals' single points, 2 runs (63 to 64 atoms): 2,002 to 7,566 s each on 32 vCPUs (AMD EPYC).", "basin hopping on the learned potentials PET-MAD-XS and PET-MAD-S (1.6), 2 runs (68 atoms): 452 to 608 s each on 16 vCPUs (AMD EPYC, Intel Xeon).", "r²SCAN+rVV10 relaxations of a coverage's candidates in our DFT code, with other functionals' single points, 2 runs (68 atoms): 1,913 to 13,243 s each on 32 vCPUs (AMD EPYC).", "relaxations with a learned potential, and not DFT, 2 runs (68 atoms): 1 s each on one shared H100."]}